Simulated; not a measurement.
{"formula": "SrAu5Al3", "space_group": "Cmcm", "property": "orbital make-up of the electronic states", "method": {"name": "r²SCAN, with Löwdin's projections of the states", "program": "our DFT code", "known_error": "In our tests on 61 crystals, our DFT code and VASP agreed within 0.05 eV on a centre and 1 point on a share nine times in ten, but another choice of orbitals often changes a share by 10 to 60% of itself, and typically moves a centre by 0.1 eV, or by 0.3 for an early metal's d and 0.7 for a metal's p."}, "notes": ["Our DFT code projects the states on free atoms' orbitals, made orthogonal by Löwdin's method, and our own script averages over energy, so counts and shares are approximate.", "A shell's centre is the mean energy of the middle 80% of its filled states, over all its element's atoms, and its marks are the means around their 10% and 90% points. Its count includes its share of the bonds, so a formally empty shell has one too.", "Energies are from the Fermi level, and states are counted down to −12 eV, or −17 for Al 3p. A shell may have gaps between its marks, so its centre is a mean and needn't be a level. Weight in a distant band can pull a mark far out, and the centre too.", "Densities of states are of both spins, and are converged to about 5%, except beside narrow peaks and in dips. Those at the Fermi level are averaged over about 0.1 eV, so beside a steep edge they take in its tail.", "The rest of the states lies in shells that aren't named, such as most elements' outer s, or in no orbital, as between the atoms. Most metals' empty p shells aren't projected on, so their neighbours' counts and shares take in part of that weight.", "The empty d shell of Sr is projected on for the shares, and not for the counts.", "The d shell of Sr is wide enough to take in part of the neighbours' states, so its weight at the Fermi level can be too high.", "These states are calculated without spin–orbit coupling, which would split Au 5d."], "values": {"filled_shells": {"Au 5d": {"electrons_per_atom": 9.6, "centre_eV": -5.25, "lower_mark_eV": -6.9, "upper_mark_eV": -3.7}, "Al 3p": {"electrons_per_atom": 2.5, "centre_eV": -3.64, "lower_mark_eV": -7.5, "upper_mark_eV": -0.5}}, "states_at_the_fermi_level_per_eV_per_atom": 0.34, "mean_states_per_eV_per_atom_in_ranges_from_the_fermi_level": {"−1.5 to 0 eV": 0.34, "−0.3 to 0 eV": 0.34, "0 to 0.3 eV": 0.33, "0 to 1.5 eV": 0.29}, "shares_at_the_fermi_level_percent": {"Al 3p": 47, "Au 5d": 14, "Sr 4d": 14, "the rest": 26}, "states_at_the_fermi_level_per_eV_per_atom_of_its_element": {"Sr 4d": 0.42, "Au 5d": 0.086, "Al 3p": 0.48}}, "structure": {"cell": {"a": 4.069, "b": 13.308, "c": 13.446}, "sites": [["Sr", "4c", 0, 0.17, 0.25], ["Au", "4a", 0, 0, 0], ["Au", "8f", 0, 0.1991, 0.5852], ["Au", "8f", 0, 0.474, 0.1496], ["Al", "4c", 0, 0.8955, 0.25], ["Al", "8f", 0, 0.3748, 0.5265]], "relaxed_in": "r²SCAN", "starting_structure": "a calculated one from the Alexandria database"}, "ground_state": {"method": "r²SCAN", "program": "our DFT code", "energy_above_hull_meV_per_atom": 47, "magnetic_order": "none"}, "notes_on_the_results": {"notes": ["Within 1.5 eV of the Fermi level the density of states, per eV and atom and averaged over about 0.1 eV, is highest (0.38) at −0.85 eV. Within 1.5 eV of the Fermi level it is lowest (0.26) at +0.90 eV."]}, "run_times": {"this_property": ["Our DFT code, r²SCAN single point with density of states, 2 runs (18 atoms, 243 k-points, 1,445-point k-mesh for the density of states): 74 s to 1.7 min each on 16 vCPUs.", "Of these, the runs added for the analysis of the shells (methods run: r²SCAN) used 28 vCPU-minutes.", "Of these, the runs added for the analysis of the Fermi level (methods run: r²SCAN) used 20 vCPU-minutes.", "A calculation may also rest on runs that weren't added for it."]}}